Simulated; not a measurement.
{"formula": "Ag2Mn2Fe(PO4)3", "space_group": "C2", "property": "relaxed structure and formation energy", "method": {"name": "r²SCAN+U (U = 1.7 eV on Mn and 2.5 eV on Fe)", "program": "dft", "known_error": "On oxides and halides with a U in our tests, it missed measured formation enthalpies by 0.03 eV per atom and volumes by 1% on average. Its competing phases and elements may have used any of our builds. Put on one zero, their energies agreed within 0.13 meV per atom in nine of ten, but about one magnetic run in fifty ended in another state."}, "notes": ["A learned potential took the relaxation's first steps, and DFT finished it. No distortion of lower symmetry was looked for, except any that an order of spins or orbitals brings, so the crystal may be unstable against one.", "The hull is built from a list of measured and predicted phases of these elements, in the same method. Most of those were relaxed by a learned potential and then loosely by DFT, which in a few left the potential's cell as it was.", "The energies of the metals with a U, and of O₂, F₂ and Cl₂, each have a shift that is fitted to measured formation enthalpies.", "A label such as Ag1 counts that element's sites, in the structure's order.", "The formation energy is relative to fcc Ag, Mn's fitted energy, Fe's fitted energy, black P (measured enthalpies usually start from red P or else from white P, which lies higher) and O₂'s fitted energy.", "Our list of phases has no other structure of this formula, so none was compared.", "The relaxed crystal is itself among the listed phases, one from the Materials Project.", "In our tests on oxides, the gap in r²SCAN with a U missed measured ones by 0.5 eV on average, and was about as often too wide as too narrow.", "r²SCAN+U can choose the wrong magnetic order, or give one to a crystal that really has none."], "values": {"formation_energy_eV_per_atom": -2.077, "energy_above_hull_meV_per_atom": 0, "band_gap_eV": 0.96, "gap_is_direct": false, "least_direct_gap_eV": 0.98, "density_g_per_cm3": 4.81, "volume_Å3_per_atom": 11.49, "magnetic_order": "ferrimagnetic", "kind_of_order_is_decided_in_this_method": true, "net_moment_μB_per_formula_unit": 5.0, "dimensions_of_bonding": 3, "is_polar": true, "nearest_neighbours_Å": {"P–O": 1.52, "Fe–O": 1.96, "Mn–O": 2.05, "Ag–O": 2.36}, "neighbours": {"Ag1": "8 O at 2.60 to 2.92 Å [2 more O at 3.33 Å]", "Ag2": "6 O (2 at 2.36, 2 at 2.68 and 2 at 2.92 Å, the nearest two 167° apart) [2 more O at 3.03 Å]", "Ag3": "8 O (6 at 2.36 to 2.65 and 2 at 3.00 to 3.08 Å) [2 more O at 3.55 to 3.63 Å]", "Mn1 and Mn2": "6 O at 2.17 to 2.30 Å", "Mn3": "6 O at 2.05 to 2.30 Å [MnO₆ octahedron, uneven bonds, angles 76 to 111°]", "Fe": "6 O at 1.96 to 2.15 Å [FeO₆ octahedron, angles 79 to 111°]", "P1, P2, P3 and P4": "4 O at 1.52 to 1.57 Å", "O1 and O7": "1 P at 1.53 to 1.55 Å, 2 Mn at 2.14 to 2.24 Å and 1 Ag at 2.67 to 2.92 Å", "O2": "1 P at 1.57 Å, 1 Fe at 2.04 Å (P–O–Fe 127°), 1 Mn at 2.30 Å and 1 Ag at 2.92 Å", "O3": "1 P at 1.52 Å, 1 Mn at 2.05 Å (P–O–Mn 133°) and 1 Ag at 2.36 Å", "O4": "1 P at 1.55 Å, 1 Fe at 1.96 Å (P–O–Fe 132°) and 2 Ag at 2.40 and 3.00 Å", "O5, O6 and O9": "1 P at 1.53 to 1.54 Å, 1 Mn at 2.11 to 2.21 Å and 2 Ag at 2.36 to 2.65 Å", "O8, O11 and O12": "1 P at 1.54 to 1.56 Å, 1 Fe at 2.06 to 2.15 Å and 1 Mn at 2.17 to 2.30 Å", "O10": "1 P at 1.56 Å, 1 Fe at 2.02 Å (P–O–Fe 144°) and 2 Ag at 2.60 and 2.68 Å"}, "shortest_distances_of_other_pairs_Å": {"Ag–P": 3.17, "Ag–Ag": 3.21, "Mn–Fe": 3.22, "Ag–Mn": 3.33, "Mn–Mn": 3.37, "Ag–Fe": 3.44}, "lowest_mixture_of_other_formulas": [{"formula": "AgMnPO4", "space_group": "P-1", "share_of_atoms": 0.525, "formation_energy_eV_per_atom": -2.013, "structure_is_from": "the Materials Project"}, {"formula": "AgFeP2O7", "space_group": "P2_1/c", "share_of_atoms": 0.275, "formation_energy_eV_per_atom": -2.059, "structure_is_from": "the Materials Project"}, {"formula": "Mn2P2O7", "space_group": "C2/m", "share_of_atoms": 0.138, "formation_energy_eV_per_atom": -2.459}, {"formula": "Fe2O3", "space_group": "R-3c", "share_of_atoms": 0.062, "formation_energy_eV_per_atom": -1.703, "structure_is_from": "the Materials Project"}], "energy_above_that_mixture_meV_per_atom": -9}, "structure": {"cell": {"a": 12.152, "b": 12.735, "c": 6.523, "beta": 114.39}, "sites": [["Ag", "2a", 0, 0, 0], ["Ag", "2b", 0, 0.0187, 0.5], ["Ag", "4c", -0.0011, 0.5054, 0.7532], ["Mn", "2a", 0, 0.2718, 0], ["Mn", "2b", 0, 0.7355, 0.5], ["Mn", "4c", 0.2196, 0.1583, 0.888], ["Fe", "4c", 0.2226, 0.846, 0.3822], ["P", "2a", 0, 0.7224, 0], ["P", "2b", 0, 0.2928, 0.5], ["P", "4c", 0.2348, 0.8924, 0.8736], ["P", "4c", 0.237, 0.1133, 0.3803], ["O", "4c", 0.0395, 0.225, 0.713], ["O", "4c", 0.0494, 0.7937, 0.215], ["O", "4c", 0.0957, 0.6512, 0.9798], ["O", "4c", 0.1028, 0.3668, 0.5055], ["O", "4c", 0.1303, 0.6082, 0.581], ["O", "4c", 0.1313, 0.4021, 0.078], ["O", "4c", 0.1555, 0.1597, 0.1476], ["O", "4c", 0.1699, 0.832, 0.646], ["O", "4c", 0.1686, -0.0016, 0.8463], ["O", "4c", 0.187, 0.0005, 0.3851], ["O", "4c", 0.222, 0.8316, 0.0673], ["O", "4c", 0.2256, 0.1835, 0.5641]], "relaxed_in": "r²SCAN+U (U = 1.7 eV on Mn and 2.5 eV on Fe)", "before_relaxation": {"source": "a calculated one from the Materials Project", "space_group": "C2", "cell": {"a": 12.315, "b": 12.932, "c": 6.601, "beta": 114.55}, "sites": [["Ag", "2a", 0, 0, 0], ["Ag", "2b", 0, 0.0197, 0.5], ["Ag", "4c", 0.0001, 0.5077, 0.7513], ["Mn", "2a", 0, 0.2739, 0], ["Mn", "2b", 0, 0.7389, 0.5], ["Mn", "4c", 0.2198, 0.1617, 0.8866], ["Fe", "4c", 0.2224, 0.8494, 0.3811], ["P", "2a", 0, 0.7246, 0], ["P", "2b", 0, 0.2942, 0.5], ["P", "4c", 0.2359, 0.8966, 0.8764], ["P", "4c", 0.2377, 0.118, 0.3788], ["O", "4c", 0.0395, 0.2265, 0.7122], ["O", "4c", 0.0502, 0.7958, 0.215], ["O", "4c", 0.0948, 0.6546, 0.9775], ["O", "4c", 0.1023, 0.3676, 0.5039], ["O", "4c", 0.1297, 0.6121, 0.5793], ["O", "4c", 0.1305, 0.4052, 0.0732], ["O", "4c", 0.1588, 0.1676, 0.1492], ["O", "4c", 0.1703, 0.8391, 0.6456], ["O", "4c", 0.1709, 0.0022, 0.8525], ["O", "4c", 0.1859, 0.0057, 0.3762], ["O", "4c", 0.2219, 0.8351, 0.0674], ["O", "4c", 0.2268, 0.1866, 0.5643]]}}, "notes_on_the_results": {"notes": ["Through its 8 O, Ag1 shares edges with 2 Ag, 3 Mn, 2 Fe and 3 P, and corners with 2 Mn and 2 P. Through its 6 O, Ag2 shares edges with 2 Ag, 2 Mn and 1 P, and corners with 2 Mn, 2 Fe and 4 P. Through its 8 O, Ag3 shares faces with 2 Ag, edges with 2 Mn and 2 P, and corners with 2 Mn, 2 Fe and 4 P. Through its 6 O, Mn1 shares edges with 3 Ag and 2 Mn, and corners with 2 Ag and 6 P. Through its 6 O, Mn2 shares edges with 2 Ag and 2 Fe, and corners with 2 Ag and 6 P. Through its 6 O, Mn3 shares edges with 2 Ag, 1 Mn and 1 Fe, and corners with 2 Ag and 6 P. Through its 6 O, Fe shares edges with 1 Ag and 2 Mn, and corners with 3 Ag and 6 P. Through their 4 O, P1 and P2 each share edges with 3 Ag, and corners with 4 Mn and 2 Fe. Through its 4 O, P3 shares corners with 4 Ag, 4 Mn and 2 Fe. Through its 4 O, P4 shares an edge with 1 Ag, and corners with 3 Ag, 4 Mn and 2 Fe.", "Occupations of the d shells' natural orbitals, out of 1 for each spin, with U = 2.5 eV on Fe and 1.7 eV on Mn: Mn1, majority 1.00 × 3, 0.99 × 2 and minority 0.07 × 2, 0.03, 0.02 × 2; Mn2, majority 1.00 × 3, 0.99 × 2 and minority 0.08, 0.06, 0.03, 0.02 × 2; Mn3, majority 1.00 × 2, 0.99 × 2, 0.98 and minority 0.09, 0.08, 0.03 × 2, 0.02; Fe, majority 1.00 × 3, 0.99 × 2 and minority 0.23, 0.20, 0.12, 0.10, 0.09.", "The band gap is indirect, from a point near k = (0.44, 0.03, −0.58) to the zone-boundary point k = (1, 0, −0.5). Both edges of the gap belong to the majority spin. The least direct gap within one spin lies at a point near k = (0.65, 0, −0.51). Here k is in the reciprocal axes of the conventional cell."]}, "run_times": {"relaxation_and_ground_state": ["The learned potential PET-OMat, first guess at the structure, which DFT may not use (40 atoms): 16 s on 4 vCPUs (AMD EPYC).", "r²SCAN+U single point, 2 runs (40 atoms, 24 k-points, spin-polarised): 69 to 96 s each on 4 vCPUs (Intel Xeon 6975P-C).", "r²SCAN+U single point (40 atoms, 96 k-points, spin-polarised): 5 s on one H100 GPU.", "r²SCAN+U single point (40 atoms, 90 k-points, spin-polarised): 81 s on 16 vCPUs (AMD EPYC).", "r²SCAN+U relaxation (40 atoms, 45 k-points, spin-polarised, 6 steps): 7 s on one H100 GPU.", "r²SCAN+U single point, 35 runs (spin-polarised): from 15 s (40 atoms, 45 k-points, light settings) to 3.7 min (80 atoms, 45 k-points) on 16 vCPUs, summing to 34 min.", "r²SCAN+U relaxation, 3 runs (spin-polarised): from 37 s (40 atoms, 24 k-points, 6 steps) to 3.2 min (80 atoms, 12 k-points, 7 steps) on 16 vCPUs, summing to 5.0 min.", "r²SCAN+U single point with band energies, 3 runs (40 atoms, 90 k-points, spin-polarised): from 46 s (bands at 15 k-points) to 4.6 min (bands at 91 k-points) on 16 vCPUs, summing to 6.9 min.", "Together these used 13 vCPU-hours and 12 s of an H100."]}}